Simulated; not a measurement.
{"formula": "Hf3Ir5B2", "space_group": "P4/mbm", "property": "Seebeck coefficient against doping and temperature", "of": {"carriers": "holes"}, "method": {"name": "Boltzmann equation at a constant relaxation time, on r²SCAN's bands with spin–orbit coupling", "program": "The DFT code and BoltzTraP2 26.3.1", "known_error": "In our tests on six undoped semimetals at 300 K, it had the wrong sign in four, and missed the measured coefficients by 9 to 177 μV/K. In later tests with the DFT code on ScAs and WSi₂, whose bands overlap by over 1 eV, it had the right signs, and missed their small coefficients by up to 7 μV/K. Our only test on a doped crystal whose bands overlap by over 0.1 eV in r²SCAN was Cu₃SbSe₄, which is really a semiconductor, and there it missed measured coefficients by up to 340 μV/K. Our checks add no k-points between the lines that a note describes, so a value can occasionally be off by several times what they show, above all where many bands cross near an edge, as in a supercell."}, "notes": ["Each mass is that of one parabolic band with as many holes and the same conductivity or Seebeck coefficient. Those are of the holes alone, and count the undoped crystal's own among them. The Seebeck mass is null where no such band was found.", "While one sign of carrier conducts, the coefficient depends on how the relaxation time changes with energy, and not on its length. The second set of values has scattering in proportion to the density of states, which in doped crystals missed measurements by more, nearly always falling short, and sometimes had the wrong sign. Among undoped semimetals it had the measured sign in CoSi, NbP, NbAs, TaAs and ScAs, but on r²SCAN's bands not in Fe₂VAl.", "Doping only moves the Fermi level in the static crystal's bands, which is crude at 10²¹ per cm³. Phonon drag and polarons are left out, and whether the crystal can be so doped or so heated isn't calculated."], "caution": "Some of these results are doubtful; see the notes after them.", "structure": {"cell": {"a": 9.236, "c": 3.376}, "sites": [["Hf", "2a", 0, 0, 0], ["Hf", "4g", 0.1761, 0.6761, 0], ["Ir", "2c", 0, 0.5, 0.5], ["Ir", "8j", 0.0727, 0.2202, 0.5], ["B", "4g", 0.3812, 0.8812, 0]], "relaxed_in": "r²SCAN", "starting_structure": "a measured one from the Crystallography Open Database"}, "values": {"net_doping_per_cm3": [1e+18, 1e+19, 1e+20, 1e+21], "seebeck_coefficient_microvolt_per_K": {"300 K": [-1, -1, -1, -1], "600 K": [-2, -2, -2, -3], "900 K": [-4, -4, -4, -5]}, "seebeck_coefficient_with_scattering_by_density_of_states_microvolt_per_K": {"300 K": [7, 7, 6, 1], "600 K": [11, 10, 10, 2], "900 K": [11, 11, 11, 3]}, "seebeck_coefficient_by_axis_microvolt_per_K": {"a": {"300 K": [-35, -35, -34, -24], "600 K": [-62, -62, -61, -45], "900 K": [-76, -76, -75, -62]}, "c": {"300 K": [0, 0, 0, -1], "600 K": [-1, -1, -1, -2], "900 K": [-2, -2, -2, -4]}}, "conductivity_over_relaxation_time_1e18_per_ohm_m_s": {"300 K": [470, 470, 470, 470], "600 K": [470, 470, 470, 470], "900 K": [470, 470, 470, 470]}, "conductivity_over_relaxation_time_by_axis_1e18_per_ohm_m_s": {"a": {"300 K": [16, 16, 15, 12], "600 K": [17, 17, 17, 14], "900 K": [19, 19, 19, 16]}, "c": {"300 K": [1400, 1400, 1400, 1400], "600 K": [1400, 1400, 1400, 1400], "900 K": [1400, 1400, 1400, 1400]}}, "undoped_seebeck_coefficient_microvolt_per_K": {"300 K": -1, "600 K": -2, "900 K": -4}, "undoped_seebeck_coefficient_with_scattering_by_density_of_states_microvolt_per_K": {"300 K": 7, "600 K": 11, "900 K": 11}, "undoped_seebeck_coefficient_by_axis_microvolt_per_K": {"a": {"300 K": -35, "600 K": -62, "900 K": -76}, "c": {"300 K": 0, "600 K": -1, "900 K": -2}}, "undoped_conductivity_over_relaxation_time_1e18_per_ohm_m_s": {"300 K": 470, "600 K": 470, "900 K": 470}, "undoped_conductivity_over_relaxation_time_by_axis_1e18_per_ohm_m_s": {"a": {"300 K": 16, "600 K": 17, "900 K": 19}, "c": {"300 K": 1400, "600 K": 1400, "900 K": 1400}}, "undoped_carriers_of_each_sign_per_cm3": {"300 K": 1.1e+22, "600 K": 1.1e+22, "900 K": 1.1e+22}, "fermi_level_below_the_valence_band_top_eV": {"300 K": [0.88, 0.88, 0.89, 0.95], "600 K": [0.89, 0.89, 0.89, 0.95], "900 K": [0.89, 0.89, 0.9, 0.95]}, "conductivity_mass_in_electron_masses": {"300 K": [2.7, 2.8, 2.8, 2.9], "600 K": [2.7, 2.7, 2.7, 2.8], "900 K": [2.7, 2.7, 2.7, 2.8]}, "seebeck_mass_in_electron_masses": {"300 K": [null, null, null, null], "600 K": [null, null, null, null], "900 K": [null, null, null, null]}, "overlap_of_these_bands_eV": 2.03}, "ground_state": {"method": "r²SCAN", "program": "dft", "energy_above_hull_meV_per_atom": 83, "magnetic_order": "none"}, "notes_on_the_results": {"notes": ["The undoped crystal's own electrons and holes change the coefficient by 10 μV/K or more up to 10²¹ per cm³ at 300 K, up to 10²¹ at 600 K and up to 10²¹ at 900 K, and the second set's often at heavier doping and lower temperature too. Those values, of which some even have their sign reversed, hang on the overlap, and on giving electrons and holes the same relaxation time. r²SCAN can close a real gap. HSE06 gives these bands no gap.", "The bands have an overlap of 2.03 eV, against an overlap of 2.10 eV without spin–orbit coupling. A narrow gap or an overlap can change much with the method, and these results with it.", "Within 0.3 eV of their top, the valence bands have maxima at a point near k = (0.5, 0.29, 0.2) (2 valleys), at X (2 valleys, 0.17 eV lower) and at a point near k = (0.04, 0.04, 0.16) (2 valleys, 0.23 eV lower). Here k is in the reciprocal axes of the conventional cell. Valleys with a barrier of under 15 meV between them count as one. Where two bands cross, the interpolation can make the crossing look like a valley.", "The sums count the calculated bands' states within 1.2 eV of the band edges, with BoltzTraP2's limit on the Fermi function's argument (fd._FD_XMAX) set to 60. For the second set, our script finds the mean squared velocity at each energy in bins of 0.005 meV, on up to eight randomly shifted k-meshes.", "BoltzTraP2 interpolated the bands from 1,465 k-points that symmetry leaves distinct, and misses further points in and around the overlap by about 2 meV. The crystal's lattice planes lie up to 9.2 Å apart, so each k-point near a band edge was put on a line of 12 across the zone, at right angles to those planes. As a check, the sums were repeated with lines of half as many, and on a coarser mesh of the interpolated bands, each time with other random shifts. That changes the given tables of Seebeck coefficients and conductivities by 1% or less, with a coefficient's size taken as at least 86 μV/K and at most 500.", "If the real crystal has a gap, even HSE06 may leave it too narrow or closed, since the structure was relaxed without one, which can move the bonds that set it.", "The undoped values hang on the overlap, and the coefficient above all on the assumption that electrons and holes have the same relaxation time. At 300, 600 and 900 K the two sets disagree even in its sign, so the bands alone don't settle it.", "The values without an axis are for grains of all orientations side by side. It can conduct under 5% as well in the plane of a and b as it does at best, so the coefficient there is of little use, and a few carriers of the other sign can set it.", "No doping that was calculated gives the coefficient the carriers' own sign, so they have no power factor."]}, "run_times": {"this_property": ["r²SCAN+SOC single point with band energies, 9 runs (20 atoms, 192 k-points): from 35 s (bands at 24 k-points) to 3.1 min (bands at 82 k-points) on 16 vCPUs, summing to 16 min.", "r²SCAN+SOC single point with band energies, 8 runs (20 atoms, 192 k-points): from 2.6 min to 26 min (both of those: bands at 106 k-points) on 16 vCPUs (Intel Xeon), summing to 57 min.", "BoltzTraP2, band interpolation and Boltzmann transport, 3 runs (20 atoms, 32 bands): from 62 s (1,141 irreducible k-points) to 1.8 min (1,465 irreducible k-points) on 4 vCPUs (AMD EPYC), summing to 4.1 min.", "BoltzTraP2, band interpolation and search for valleys (20 atoms, 32 bands, 622 irreducible k-points): 8 s on 4 vCPUs (Intel Xeon).", "Together these used 20 vCPU-hours."]}}